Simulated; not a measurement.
{"formula": "ZrPt3", "space_group": "P6_3/mmc", "property": "surface energy and work function", "of": {"face": "(1 0 -1 1)", "terminations": ["ZrPt, with ZrPt3 at 0.38 Å beneath it as cut", "2 Pt, with ZrPt3 at 0.35 Å beneath it as cut"]}, "method": {"name": "r²SCAN on a slab", "program": "dft", "known_error": "In our r²SCAN tests, work functions were 0.2 eV too low on average and up to 0.7 (37 faces of 16 crystals), and five elements' mean surface energies within 21% of measurement; compounds' are untested."}, "notes": ["The surface stress is rough: in our test on one face of a metal, it went from 0.8 to 1.9 N/m with the mesh and the thickness.", "The cut breaks 23.4 Pt–Pt (2.78 to 2.90 Å) and 23.4 Zr–Pt (2.84 to 2.87 Å) bonds per nm², for the two new faces together.", "The slab's two sides differ, so its energy and stress are their means, and any pair of numbers is in the order of the terminations.", "The slab is bare and stoichiometric. A learned potential (PET-OMat) chose its cut and starting positions, from which r²SCAN relaxed it, with its middle held. A reconstruction may have been missed, and no other thickness was tried.", "The values leave out spin–orbit coupling."], "structure": {"cell": {"a": 5.688, "c": 9.296}, "sites": [["Zr", "2a", 0, 0, 0], ["Zr", "2c", "1/3", "2/3", 0.25], ["Pt", "6g", 0.5, 0, 0], ["Pt", "6h", 0.8298, 0.6596, 0.25]], "relaxed_in": "r²SCAN", "starting_structure": "a calculated one from the Materials Project", "slab": {"atoms": 48, "thickness_A": 13.1, "surface_cell": {"a": 5.69, "b": 10.9, "gamma": 74.9}}}, "values": {"mean_surface_energy_J_per_m2": 2.21, "work_function_eV": [4.6, 5.0], "mean_tensile_surface_stress_averaged_over_directions_N_per_m": 3.2, "outer_atoms_move_out_from_slab_middle_A": [{"Pt": -0.14, "Zr": -0.08}, {"Pt": -0.1}]}, "ground_state": {"method": "r²SCAN", "program": "dft", "energy_above_hull_meV_per_atom": 0, "magnetic_order": "none"}, "notes_on_the_results": {"notes": ["Another cut of this face gives 2.24 J/m², as the mean of its two sides."]}, "run_times": {"this_property": ["The learned potential PET-OMat, first guess at the structure, which DFT may not use (16 atoms): 5 s on 4 vCPUs (AMD EPYC).", "The learned potential PET-OMat, screening and relaxations of candidate slabs, 3 runs (at most 112 atoms): from 48 s (1 face) to 85 s (13 faces) on 16 vCPUs, summing to 3.1 min.", "r²SCAN relaxation in a fixed cell, 4 runs (cell with vacuum): from 44 s (32 atoms, 49 k-points, 6 steps) to 12 min (96 atoms, 14 k-points, 6 steps) on 16 vCPUs (Intel Xeon), summing to 18 min.", "r²SCAN single point, 8 runs: from 17 s (16 atoms, 700 k-points) to 5.3 min (96 atoms, 30 k-points, cell with vacuum) on 16 vCPUs (Intel Xeon), summing to 17 min.", "Together these used 10 vCPU-hours.", "These runs were for 4 cuts of its faces together."]}}